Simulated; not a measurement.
{"formula": "LaCo3Ni2", "space_group": "P6/mmm", "property": "magnetocrystalline anisotropy and orbital moments", "method": {"name": "r²SCAN with spin–orbit coupling, in the projected form, by second variation, summed by tetrahedra, without the spins' canting", "program": "dft", "known_error": "On 20 ferromagnetic metals in our tests, given their measured structures and orders, it had the measured easy direction for 16 and the anisotropy constant within a factor of two for 10, but another order can reverse its sign. r²SCAN has no unique form for spins that can tilt. On 60 random magnets with small cells, in the DFT code but with smearing, older PAW data and coarser k-meshes, the spin–orbit part in its multicollinear form, which we trust less, differed from the projected form's by a median of 21%, and had the other sign for 6."}, "notes": ["The anisotropy field is 2K/M, the magnetic hardness is √(K/μ₀M²), and the bound on the energy product is for a coercivity as large as that field.", "The anisotropy is for 0 K, and includes the dipolar energy. We haven't tested the orbital moments against measurements.", "The remaining notes are on the crystal's structure and ground state.", "r²SCAN puts the magnetic metals Cr, Fe and Co too low in energy beside many of their compounds, so one that has been made can seem unstable, most of all where that element is among its competing phases.", "r²SCAN can give a metal moments that are too large, or that the real one lacks, and can choose the wrong order."], "caution": "The crystal's structure or ground state is in some doubt; see the notes after the results.", "values": {"anisotropy_constant_MJ_per_m3": 2.39, "anisotropy_energy_meV_per_magnetic_atom": 0.43, "easy_axis": "c", "direction_is_clear_of_the_k_point_error": true, "anisotropy_field_T": 8.7, "magnetic_hardness_parameter": 2.5, "bound_on_the_energy_product_kJ_per_m3": 95, "spin_magnetisation_T": 0.69, "orbital_moments_μB": {"spins along c": {"La": -0.008, "Co": 0.101, "Ni": 0.035}, "spins along a": {"La": -0.017, "Co": 0.082, "Ni": 0.042}}}, "structure": {"cell": {"a": 4.908, "c": 4.111}, "sites": [["La", "1a", 0, 0, 0], ["Co", "3g", 0.5, 0, 0.5], ["Ni", "2c", "1/3", "2/3", 0]], "relaxed_in": "r²SCAN", "starting_structure": "a calculated one from the Alexandria database"}, "ground_state": {"method": "r²SCAN", "program": "dft", "energy_above_hull_meV_per_atom": 101, "magnetic_order": "ferromagnetic", "kind_of_order_is_decided_in_this_method": false}, "notes_on_the_results": {"notes": ["Spin–orbit coupling is added to the collinear state by second variation. In r²SCAN the spin moments within atomic spheres are La −0.18, Co 1.80, Ni 0.34 μB. The magnetic atoms are taken to be those of Co.", "The easy axis is c. Spins at right angles to it, along a, cost 0.43 meV per magnetic atom more, so K = 2.39 MJ/m³, to within about 0.08 from the k-points and how they are summed.", "In meV per magnetic atom, the energy along a less that along c is made of +0.42 from spin–orbit coupling in second variation with smearing, +0.03 from removing the smearing and −0.02 from the dipolar fields between the atoms (without a sample's shape). Half the change in each element's spin–orbit energy is La +0.14, Co +0.29, Ni −0.01. That splits what two elements cause together equally between them, and would add up to the first part if second order were exact.", "Orbital moments are means over a site's atoms, projected on orthogonalised (Löwdin) atomic orbitals, in second variation, and positive where parallel to the atom's spin.", "The dipolar part is summed over the spin density of the run without spin–orbit coupling. It leaves out each atom's field on itself, taking an atom to be all the points that lie nearest to it.", "In its projected form, r²SCAN sees the spin density only along the direction that is being tested, so a tilt of the spins away from that direction has no exchange field. Symmetry lets the spins cant when they lie along some of these directions. The projected form leaves out the energy of that canting, which can exceed the whole anisotropy, and reverse its sign.", "The finest k-mesh has 4,608 points. The directions' energies are summed on it by tetrahedra, which have no smearing but converge more slowly with the k-mesh. The density, the spin and orbital moments and the elements' shares have a Gaussian smearing of 0.1 eV. The PAW data and the cutoff, of 561 eV, are the defaults of the DFT code.", "The remaining notes are on the crystal's structure and ground state.", "The magnetic order is undecided, since the lowest states are too close to rank with confidence."]}, "run_times": {"this_property": ["r²SCAN single point (6 atoms, 576 k-points, spin-polarised): 11 s on 4 vCPUs (Intel Xeon).", "NumPy and SciPy, dipolar sum over the spin density: 2 s on 4 vCPUs (Intel Xeon).", "r²SCAN single point with force-theorem magnetic anisotropy, continued from the converged state (6 atoms, 576 k-points, 4,608-point k-mesh for the non-self-consistent bands, spin-polarised): 74 s on 4 vCPUs (Intel Xeon).", "Together these used 5.8 vCPU-minutes."]}}